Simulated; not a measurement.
{"formula": "Rb2Na3InBr6", "space_group": "C2/m", "property": "effective masses", "method": {"name": "r²SCAN+rVV10 without spin–orbit coupling or phonons, as the bare bands' conductivity masses, averaged over each edge's carriers at 300 K", "program": "The DFT code and BoltzTraP2 26.3.1", "known_error": "In our tests against HSE06 with spin–orbit coupling, r²SCAN's mean masses were 8% off for the electrons of 12 semiconductors and 13% off for the holes of nine, which were mostly too light."}, "notes": ["A carrier's mass is the harmonic mean over directions.", "The distance to the next band is the least at one k-point, among the states within 0.1 eV of the edge.", "Spin–orbit coupling on its heavy atoms can change the masses markedly.", "Values are capped at 50 mₑ. A heavier mass is only rough, and the interpolation's noise can make it far too light.", "Coordinates of k are in the reciprocal axes of the conventional cell.", "The remaining notes are on the crystal's structure and ground state.", "The gap of a halide in r²SCAN+rVV10 is typically 25 to 35% too narrow, by our tests."], "structure": {"cell": {"a": 19.712, "b": 4.398, "c": 9.088, "beta": 106.18}, "sites": [["Rb", "4i", 0.3355, 0, 0.1735], ["Na", "2a", 0, 0, 0], ["Na", "4i", 0.3331, 0, 0.6687], ["In", "2c", 0, 0, 0.5], ["Br", "4i", 0.1583, 0, 0.1019], ["Br", "4i", 0.1729, 0, 0.5558], ["Br", "4i", 0.4899, 0, 0.7651]], "relaxed_in": "r²SCAN+rVV10", "starting_structure": "a calculated one from the Alexandria database"}, "values": {"electron_mass_mₑ": 1.0, "electron_masses_by_direction_mₑ": {"along c": 0.56, "along b": 0.91, "normal to the bc plane": "over 50"}, "electron_density_of_states_mass_mₑ": 2.0, "effective_density_of_conduction_states_at_300_K_per_cm3": 7.2e+19, "conduction_bottom_at": "zone-boundary point k = (0.5, 0.5, 0)", "distance_to_the_next_conduction_band_eV": 0.62, "hole_mass_mₑ": 1.5, "hole_masses_by_direction_mₑ": {"at 23° from c": 0.81, "at 12° from [101]": 1.8, "along b": 3.9}, "hole_density_of_states_mass_mₑ": 2.4, "effective_density_of_valence_states_at_300_K_per_cm3": 9.2e+19, "valence_top_at": "near k = (1, 0.15, −0.5)", "distance_to_the_next_valence_band_eV": 1.31}, "ground_state": {"method": "r²SCAN+rVV10", "program": "dft", "energy_above_hull_meV_per_atom": 39, "magnetic_order": "none"}, "notes_on_the_results": {"notes": ["Electrons, whose edge lies at the zone-boundary point k = (0.5, 0.5, 0): 0.56 mₑ along c, 0.91 along b and 91 normal to the bc plane, with a harmonic mean of 1.04. Their density-of-states mass, with all bands and valleys, is 2.02 mₑ. At the edge's own wavevector, the next band lies 0.80 eV higher. Among the states within 0.1 eV of the edge, that vertical distance falls to about 0.62 eV."]}, "run_times": {"this_property": ["r²SCAN+rVV10 single point with band energies, 5 runs (12 atoms, 24 k-points): from 10 s (bands at 50 k-points) to 31 s (bands at 320 k-points) on 16 vCPUs (Intel Xeon), summing to 1.8 min.", "r²SCAN+rVV10 single point with band energies (12 atoms, 24 k-points, bands at 1 k-point): 9 s on 4 vCPUs (Intel Xeon).", "BoltzTraP2, band interpolation and Boltzmann transport (12 atoms, 2 bands, 540 irreducible k-points): 5 s on 4 vCPUs (AMD EPYC).", "Together these used 30 vCPU-minutes."]}}